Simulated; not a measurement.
{"formula": "KGaZrBr6", "space_group": "P-31c", "property": "Bader charges", "method": {"name": "r²SCAN+rVV10, with Bader's analysis of the density", "program": "our DFT code", "known_error": "In our tests on over 100 crystals, our DFT code's and VASP's mean charges of an element differed by 0.01 e in the median, and by about 0.3 e at most, in perchlorates, where our DFT code's match a calculation with all the electrons."}, "notes": ["A Bader charge is not an oxidation state: in a salt it's usually smaller, and in an alloy it also counts how the atoms share the space.", "Our own script averages the atoms' charges, and gives any maximum of the density on a bond between two like atoms of a non-metal or metalloid to those atoms.", "The remaining notes are on the crystal's structure and ground state.", "The gap of a halide in r²SCAN+rVV10 is typically 25 to 35% too narrow, by our tests."], "structure": {"cell": {"a": 7.466, "c": 12.864}, "sites": [["K", "2b", 0, 0, 0], ["Ga", "2c", "1/3", "2/3", 0.25], ["Zr", "2d", "2/3", "1/3", 0.25], ["Br", "12i", 0.039, 0.3844, 0.632]], "relaxed_in": "r²SCAN+rVV10", "starting_structure": "a calculated one from the Alexandria database"}, "values": {"mean_charges_e": {"K": 0.86, "Ga": 0.72, "Zr": 2.26, "Br": -0.64}, "mean_basin_volumes_Å3": {"K": 22.1, "Ga": 22.9, "Zr": 12.8, "Br": 40.9}}, "ground_state": {"method": "r²SCAN+rVV10", "program": "our DFT code", "energy_above_hull_meV_per_atom": 56, "magnetic_order": "none"}, "notes_on_the_results": {"notes": ["The basins leave out 2% of the cell, where the density is under 0.001 electrons per bohr³."]}, "run_times": {"this_property": ["Our DFT code, r²SCAN+rVV10 single point with Bader charges (18 atoms, 75 k-points): 16 s on 16 vCPUs (Intel Xeon)."]}}